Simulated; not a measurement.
{"formula": "SrRu(BO3)2", "space_group": "R-3", "property": "electric field gradients and quadrupole couplings", "method": {"name": "r²SCAN", "program": "dft", "known_error": "In our tests on 74 crystals, none a known magnet or with a U, 83 quadrupole couplings lay typically 10% from the measured ones, but small ones can be far off, and in four salts with nearly degenerate d orbitals Fe's Mössbauer splittings were mostly 1.6 to 3 times too large."}, "notes": ["The gradients are for atoms at rest. Vzz is the tensor's principal value of largest size. A coupling is the size of eQVzz/h, for the isotope's tabulated quadrupole moment Q (Stone, IAEA, INDC(NDS)-0833, 2021).", "The remaining notes are on the crystal's structure and ground state.", "r²SCAN can choose the wrong magnetic order, or give one to a crystal that really has none."], "caution": "Some of these results are doubtful; see the notes after them.", "structure": {"cell": {"a": 4.891, "c": 16.62}, "sites": [["Sr", "3a", 0, 0, 0], ["Ru", "3b", 0, 0, 0.5], ["B", "6c", 0, 0, 0.2324], ["O", "18f", 0.0315, 0.4133, 0.9033]], "relaxed_in": "r²SCAN", "starting_structure": "a calculated one from the Open Quantum Materials Database"}, "values": {"sites": {"Sr": {"Vzz_1e21_V_per_m2": -5.99, "asymmetry": 0.19, "isotope": "87Sr", "quadrupole_coupling_size_MHz": 44.2, "highest_NQR_line_MHz": 7.34}, "Ru": {"Vzz_1e21_V_per_m2": 18.8, "asymmetry": 0.26, "isotope": "101Ru", "quadrupole_coupling_size_MHz": 209, "highest_NQR_line_MHz": 61.8}, "B": {"Vzz_1e21_V_per_m2": 2.72, "asymmetry": 0.15, "Vzz_axis": "along c", "isotope": "11B", "quadrupole_coupling_size_MHz": 2.67, "highest_NQR_line_MHz": 1.34}, "O": {"Vzz_1e21_V_per_m2": 8.17, "asymmetry": 0.99, "isotope": "17O", "quadrupole_coupling_size_MHz": 5.06, "highest_NQR_line_MHz": 1.34}}}, "ground_state": {"method": "r²SCAN", "program": "dft", "energy_above_hull_meV_per_atom": 71, "magnetic_order": "antiferromagnetic"}, "notes_on_the_results": {"notes": ["By Löwdin's projections, B's p orbital along the axis of Vzz holds 0.52 electrons, and the two across it 0.64 each on average. These counts move charge from anions to cations, so they compare only between sites with like neighbours, and to about 0.03 electron. In our tests an imbalance of under 0.2 electron followed the gradient poorly.", "The gradients are those of the magnetic state, whose order, uneven filling of the orbitals or slight distortion can give a site a gradient or an asymmetry that the structure's symmetry forbids. Where it makes a site's atoms differ, the largest is given. Vzz runs from +7.54 to +8.17 at O. An NQR line leaves out the hyperfine field of that order, which would split it.", "Where the asymmetry is near 1, Vzz's sign and axis say little.", "The remaining notes are on the crystal's structure and ground state.", "In its magnetic order, a distortion strains the crystal by up to 2.2% and shifts atoms by up to 0.04 Å, which is averaged out in the structure that is given.", "Without a U, the gap in r²SCAN of a compound with moments on an open d shell can be several times too narrow.", "The ground state leaves out spin–orbit coupling, which is strong on Ru, and can change or remove the moments, and with them the order and any gap."]}, "run_times": {"this_property": ["r²SCAN single point with electric field gradients (20 atoms, 168 k-points, spin-polarised): 29 s on 16 vCPUs (AMD EPYC).", "r²SCAN single point (20 atoms, 168 k-points, spin-polarised): 37 s on 16 vCPUs (AMD EPYC).", "Together these used 18 vCPU-minutes."]}}